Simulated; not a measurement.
{"fragment": "MoCp2Cl2", "formula": "MoC10H10Cl2", "covered_by": "Zn*, 25 in the cell, or 14.3 a nm²", "abbreviations": {"Cp": "cyclopentadienyl, C5H5"}, "face": "Mo(110)", "about": "Part of a network of reactions for the thermal atomic layer deposition of Mo on itself. The slab was cut from the crystal at rev-vdW-DF2's lattice (a = 3.149 Å), and is 6.7 Å thick, with its lowest 50% of atoms held. In rev-vdW-DF2's tests of this slab with Cl, CO and an adatom, a finer k-mesh than the energies' moved an energy of adsorption by up to 0.03 eV (1.5%), a wider cell (where the site was the same) by 0.02 eV (0.8%), and more held layers by 0.02 eV (0.9%), where the percentages are of those energies' mean size. ", "method": "Plane-wave PAW DFT in our DFT code. rev-vdW-DF2 made the structures and vibrations, from starts that learned potentials proposed, and r²SCAN+rVV10, optB88-vdW and RPBE are single points on those structures. optB88-vdW is close kin to rev-vdW-DF2, so their agreement shows little. RPBE has no dispersion, so it binds large fragments too weakly, to the slab and to each other. A star marks what is adsorbed. Energies are electronic, with no zero-point energy unless they say so. PET-MAD ran with D3 dispersion. The slab is Mo100, with its lowest 50 atoms held, in a cell of 1.75 nm² by 30 Å, with a dipole correction. Its k-mesh is 2×2 shifted for structures and 3×3 for energies, which are extrapolated from a Gaussian smearing of 0.2 eV. Each energy had a search for lower electronic states. rev-vdW-DF2's also tested for a magnet, and the other methods have spin only where it found one. In a bond or a structure the slab's atoms are marked (s) and the layer's (l), and z is from the slab's highest atom under the layer alone. Atoms count as bonded within 1.22 times the sum of their covalent radii plus 0.1 Å, and hollows of different stacking aren't told apart. Wavenumbers are with the slab held still, so by the reduced mass the stretch of a bond to one of its atoms is too low, by up to about half where that atom is much the lighter. The layer is held still too, so the stretch of a heavy atom's bond to one of its light atoms can be several times too low. The layer serves as the surface. Its atoms stay near their places in the lowest arrangement found in which all touch the slab, and none of the slab's moves by over about 1.8 Å. Each energy is taken against that layer alone. Whatever the equation names is added to the whole layer. Whether such a layer would form, or last at a process's temperature, isn't tested here.", "the_layer_alone_in_rev-vdW-DF2": {"copies_by_their_bonds": {"Zn to 4 Mo": 25}, "contacts_of_bonding_length_between_copies": {"Zn–Zn": 50}}, "known_errors": ["Against 9 binding energies of H, O and small molecules on Ru, Rh and Ir, derived from measurements, the mean absolute error was 0.33 eV (29% of the mean size) in rev-vdW-DF2, 0.49 (43%) in r²SCAN+rVV10, 0.33 (29%) in optB88-vdW and 0.29 (25%) in RPBE. In rev-vdW-DF2, all of them were too strong. RPBE's error is mostly that of NH₃ and two alkanes, which it binds too weakly or not at all. In rev-vdW-DF2, 7 differences between them of over 0.2 eV (0.61 on average) were 25% off, and 100% had the right sign. So rev-vdW-DF2 missed our pass mark (0.2 eV and 25%, with differences under 50% off and 85% right in sign). Trends between faces are barely tested. No measured case had a halogen, a precursor or a large ligand, or was on Mo or a compound.", "In all 26 whole reactions that were checked against tabulated enthalpies (of metal halides, carbonyls and RuO₄), all four methods put the way from the gaseous precursor to the film too far uphill, by a mean 1.6 to 1.9 eV a molecule (47% to 57% of the mean size). Their spread doesn't show this error, and how it's shared among the steps is unknown.", "That check is of clean faces. Among spectators only two values were checked, water's binding among O on Ru and CO's barrier to burning among O on Rh (with 0.44 of a layer, against the measured 0.5), and the mean absolute error was 0.18 eV (20% of the mean size) in rev-vdW-DF2, 0.33 (37%) in r²SCAN+rVV10, 0.18 (21%) in optB88-vdW and 0.27 (30%) in RPBE. These are too few for a pass.", "A lower arrangement may exist. A fragment that is no step's reactant has seldom had such a start.", "Of 161 random states and tops on covered faces, a search twice as long from another seed found one lower by over 0.1 eV for 29 (18%), by 1.12 eV at most, and only a higher one for 25. It found one for 1 of the 2 that had none.", "In 14 random cases with no spin in the narrower cells, VASP's r²SCAN+rVV10 gave the saddles' heights over their two ends within 0.008 eV of this program's on average (1.0% of their mean size), and 0.04 eV at worst."], "search": "The learned potential PET-MAD relaxed 112 starts, and then 96 changes to the lowest. The starts brought the free molecule down onto the layer, so a lower form may lie behind a barrier. Another learned potential relaxed the lowest again, with more starts. DFT relaxed 4 of the proposed structures.", "reaction": "MoCp2Cl2(g) → MoCp2Cl2*", "its_energy_eV": {"covered": {"rev-vdW-DF2": -1.22, "r²SCAN+rVV10": -1.51, "optB88-vdW": -1.37, "RPBE": -0.02, "range": "1.49 eV, 145% of their mean size (0.29 eV without RPBE)", "signs": "too near zero to tell"}, "clean": {"rev-vdW-DF2": -3.28, "r²SCAN+rVV10": -3.61, "optB88-vdW": -3.09, "RPBE": -0.93}}, "rise_from_the_clean_face_eV": {"rev-vdW-DF2": 2.06, "r²SCAN+rVV10": 2.09, "optB88-vdW": 1.72, "RPBE": 0.91, "range": "1.18 eV, 70% of their mean size (0.37 eV without RPBE)", "signs": "agree"}, "in_rev-vdW-DF2": {"bonded": "Cl to 1 Zn (×2)", "bonded_on_the_clean_face": "Mo to 1 Mo; C to 2 Mo (×2); C to 1 Mo (×3); H to 1 Mo; Cl to 2 Mo; Cl to 1 Mo", "bonds_to_the_slab_Å": {"Cl22–Zn(l)": [2.46], "Cl23–Zn(l)": [2.47]}, "own_bonds_Å": {"Mo1–C2": 2.41, "Mo1–C4": 2.39, "C2–C4": 1.41, "Mo1–C6": 2.28, "C4–C6": 1.43, "Mo1–C8": 2.24, "C6–C8": 1.44, "Mo1–C10": 2.3, "C2–C10": 1.42, "C8–C10": 1.44, "Mo1–C12": 2.29, "Mo1–C14": 2.4, "C12–C14": 1.43, "Mo1–C16": 2.39, "C14–C16": 1.41, "Mo1–C18": 2.28, "C16–C18": 1.43, "Mo1–C20": 2.24, "C12–C20": 1.44, "C18–C20": 1.44, "Mo1–Cl22": 2.53, "Mo1–Cl23": 2.53}, "bader_charge_e": -0.17, "bader_charges_e": {"Mo1": 1.43, "C2": -0.08, "C4": -0.1, "C6": -0.14, "C8": -0.13, "C10": -0.14, "C12": -0.14, "C14": -0.09, "C16": -0.09, "C18": -0.14, "C20": -0.13, "Cl22": -0.59, "Cl23": -0.6}, "work_function_eV": {"the_layer_alone": 4.58, "with_it": 3.05}, "wavenumbers_cm-1": "22 28 31 35 46 48 59 103 153 164 165 188 195 210 226 302 330 333 337 359 401 563 577 584 592 775 782 801 803 816 817 818 820 861 868 890 927 929 930 983 986 989 998 1034 1046 1057 1061 1105 1106 1243 1246 1332 1342 1351 1354 1412 1413 1414 1415 3131 3135 3139 3143 3153 3155 3156 3156 3170 3186", "structure_Å": "Mo1 0.00 0.00 6.46; C2 -1.28 -2.03 6.33; H3 -2.02 -2.20 5.54; C4 0.08 -2.37 6.24; H5 0.56 -2.85 5.38; C6 0.75 -1.93 7.42; H7 1.79 -2.10 7.67; C8 -0.25 -1.32 8.25; H9 -0.11 -1.00 9.28; C10 -1.51 -1.34 7.55; H11 -2.47 -0.99 7.92; C12 -0.72 1.94 7.45; H13 -1.74 2.09 7.79; C14 -0.17 2.38 6.22; H15 -0.71 2.85 5.40; C16 1.21 2.05 6.19; H17 1.87 2.22 5.34; C18 1.55 1.39 7.40; H19 2.55 1.06 7.69; C20 0.36 1.36 8.21; H21 0.31 1.05 9.24; Cl22 1.65 -0.43 4.60; Cl23 -1.68 0.37 4.61; Zn(l) 1.35 0.00 2.19; Zn(l) -1.42 -0.10 2.20"}, "notes": ["MoCp2Cl2* is bound differently on the clean face (Mo to 1 Mo; C to 2 Mo (×2); C to 1 Mo (×3); H to 1 Mo; Cl to 2 Mo; Cl to 1 Mo), so the two faces' values are of unlike states."], "doubts": ["Some of these results are doubtful; see the notes after them."], "notes_on_the_results": {"doubts": ["In rev-vdW-DF2 1 of 5 starts of MoCp2Cl2* on the clean face didn't stay as they were. The lowest of those became Mo(cyclo[CCHCHCHCH])CpCl* + Cl* + H*, 3.15 eV below the given state, which may be short-lived.", "On PET-MAD 28 of 64 starts of MoCp2Cl2* on the clean face broke up, so it may split as it lands. Its state is only the lowest that stayed whole."]}, "run_times": ["a search for a fragment's layers with the learned potential PET-MAD (137 atoms): 2,254 s on 16 vCPUs (AMD EPYC).", "anneals by molecular dynamics, and relaxations with a learned potential, and not DFT (125 atoms): 164 s on one shared H100.", "relaxations with a learned potential, and not DFT, 2 runs (125 to 148 atoms): 1 to 13 s each on one shared H100.", "rev-vdW-DF2 relaxation of a slab in our DFT code, 4 runs (125 to 148 atoms): 340 to 3,198 s each on 16 vCPUs (AMD EPYC, Intel Xeon).", "rev-vdW-DF2 single point on a slab in our DFT code, with a search for lower electronic states, 2 runs (125 atoms): 141 to 815 s each on 16 vCPUs (AMD EPYC, Intel Xeon).", "a search for a fragment's poses with the learned potential PET-MAD (148 atoms): 927 s on 16 vCPUs (Intel Xeon).", "a run of our DFT code that needed more memory, 3 runs (125 to 148 atoms): 257 to 7,193 s each on 16 vCPUs (AMD EPYC, Intel Xeon).", "rev-vdW-DF2 relaxation of a slab in our DFT code (148 atoms): 1,738 s on 32 vCPUs (AMD EPYC).", "rev-vdW-DF2 single point on a slab in our DFT code, with a search for lower electronic states, 2 runs (125 to 148 atoms): 452 to 629 s each on 32 vCPUs (AMD EPYC, Intel Xeon).", "r²SCAN+rVV10 single point on a slab in our DFT code, with a search for lower electronic states, 2 runs (125 to 148 atoms): 669 to 1,490 s each on 16 vCPUs (AMD EPYC, Intel Xeon).", "optB88-vdW single point on a slab in our DFT code, with a search for lower electronic states, 2 runs (125 to 148 atoms): 233 to 307 s each on 16 vCPUs (AMD EPYC, Intel Xeon).", "RPBE single point on a slab in our DFT code, with a search for lower electronic states, 2 runs (125 to 148 atoms): 145 to 163 s each on 16 vCPUs (AMD EPYC).", "rev-vdW-DF2 force constants of an adsorbate by finite differences in our DFT code, 4 runs (148 atoms): 2,012 to 2,783 s each on 16 vCPUs (AMD EPYC, Intel Xeon)."]}